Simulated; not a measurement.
{"formula": "Mg4Ir7P6", "space_group": "Im-3m", "property": "relaxed structure and formation energy", "method": {"name": "r²SCAN", "program": "our DFT code", "known_error": "On compounds other than oxides and halides in our tests, it missed measured formation enthalpies by 0.06 eV per atom and volumes by 1.6% on average. Its competing phases and elements may have used any of our builds. Put on one zero, their energies agreed within 0.13 meV per atom in nine of ten, but about one magnetic run in fifty ended in another state."}, "notes": ["A learned potential took the relaxation's first steps, and DFT finished it. No distortion of lower symmetry was looked for, except any that an order of spins or orbitals brings, so the crystal may be unstable against one.", "The values with spin–orbit coupling rest on a further run, with no atom moved. All the others leave it out. In our tests on six compounds, our DFT code and VASP differed by 0.01 eV per atom on average in the coupling's effect on the formation energy.", "The hull is built from a list of measured and predicted phases of these elements, in the same method. Most of those were relaxed by a learned potential and then loosely by DFT, which in a few left the potential's cell as it was.", "In our tests the cohesive energies of 22 transition metals missed by 0.4 eV per atom on average, and a compound carries its elements' errors in proportion.", "The states at the Fermi level are averaged over about 0.1 eV.", "A label such as Ir1 counts that element's sites, in the structure's order.", "The formation energy is relative to hcp Mg, fcc Ir and black P (measured enthalpies usually start from red P or else from white P, which lies higher).", "Our list of phases has no other structure of this formula, so none was compared."], "structure": {"cell": {"a": 7.884}, "sites": [["Mg", "8c", 0.25, 0.25, 0.25], ["Ir", "2a", 0, 0, 0], ["Ir", "12d", 0.25, 0, 0.5], ["P", "12e", 0.3197, 0, 0]], "relaxed_in": "r²SCAN", "before_relaxation": {"source": "a calculated one from the Open Quantum Materials Database", "space_group": "Im-3m", "cell": {"a": 7.931}, "sites": [["Mg", "8c", 0.25, 0.25, 0.25], ["Ir", "2a", 0, 0, 0], ["Ir", "12d", 0.25, 0, 0.5], ["P", "12e", 0.3183, 0, 0]]}}, "values": {"formation_energy_eV_per_atom": -0.708, "energy_above_hull_meV_per_atom": 0, "cohesive_energy_eV_per_atom": 5.24, "band_gap_eV": 0.0, "states_at_fermi_level_per_eV_per_atom": 0.24, "unenhanced_sommerfeld_coefficient_mJ_per_K2_per_mol_of_atoms": 0.55, "density_g_per_cm3": 11.04, "volume_Å3_per_atom": 14.41, "magnetic_order": "none", "formation_energy_with_spin_orbit_eV_per_atom": -0.688, "band_gap_with_spin_orbit_eV": 0.0, "states_at_fermi_level_with_spin_orbit_per_eV_per_atom": 0.25, "dimensions_of_bonding": 3, "is_polar": false, "nearest_neighbours_Å": {"Ir–P": 2.43, "Mg–Ir": 2.79}, "neighbours": {"Mg": "6 Ir at 2.79 Å and 6 P at 2.84 Å [MgP₆ octahedron, angles 78 to 102°]", "Ir1": "6 P at 2.52 Å [IrP₆ octahedron]", "Ir2": "4 P at 2.43 Å, 4 Mg at 2.79 Å and 4 Ir at 2.79 Å", "P": "5 Ir (4 at 2.43 and 1 at 2.52 Å) and 4 Mg at 2.84 Å"}, "shortest_distances_of_other_pairs_Å": {"Mg–Mg": 3.94}, "lowest_mixture_of_other_formulas": [{"formula": "Mg3Ir3P2", "space_group": "Pnma", "share_of_atoms": 0.627, "formation_energy_eV_per_atom": -0.66, "structure_is_by_analogy": true}, {"formula": "IrP2", "space_group": "P2_1/c", "share_of_atoms": 0.216, "formation_energy_eV_per_atom": -0.829, "structure_is_from": "the Materials Project"}, {"formula": "Ir2P", "space_group": "Fm-3m", "share_of_atoms": 0.157, "formation_energy_eV_per_atom": -0.475, "structure_is_from": "the Materials Project"}], "energy_above_that_mixture_meV_per_atom": -41}, "notes_on_the_results": {"notes": ["Through its 6 P, Mg shares faces with 2 Ir, edges with 6 Mg and 6 Ir, and corners with 6 Mg (Mg–P–Mg 158°) and 12 Ir. Through its 6 P, Ir1 shares faces with 8 Mg, and corners with 24 Ir (Ir–P–Ir 126°). Through its 4 P, Ir2 shares edges with 4 Mg and 6 Ir, and corners with 8 Mg and 4 Ir (Ir–P–Ir 126°).", "The relaxed crystal is itself among the listed phases, one built by analogy with a form of Mg₄Rh₇P₆.", "No lower state came from starting with parallel spins."]}, "run_times": {"relaxation_and_ground_state": ["The learned potential PET-MAD, first guess at the structure, which DFT may not use (17 atoms): 13 s on 4 vCPUs (AMD EPYC).", "Our DFT code, r²SCAN single point, 5 runs (17 atoms): from 7 s (5×5×5 k-mesh, light settings) to 13 s (8×8×8 k-mesh) on 4 vCPUs (AMD EPYC), summing to 52 s.", "Our DFT code, r²SCAN relaxation (17 atoms, 6×6×6 k-mesh, 4 steps): 7 s on 16 vCPUs (AMD EPYC).", "Our DFT code, r²SCAN single point with band energies (17 atoms, 6×6×6 k-mesh, bands at 50 k-points): 8 s on 16 vCPUs (AMD EPYC).", "Our DFT code, r²SCAN single point with density of states (17 atoms, 5×5×5 k-mesh, 10×10×10 k-mesh for the density of states): 7 s on 16 vCPUs (AMD EPYC).", "Our DFT code, r²SCAN+SOC single point with density of states (17 atoms, 5×5×5 k-mesh, 10×10×10 k-mesh for the density of states): 19 s on 16 vCPUs (AMD EPYC).", "Together these used 15 vCPU-minutes."]}}